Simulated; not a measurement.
{"formula": "Sr2Ni3AgSb4", "space_group": "P-4m2", "property": "relaxed structure and formation energy", "method": {"name": "r²SCAN", "program": "dft", "known_error": "On compounds other than oxides and halides in our tests, it missed measured formation enthalpies by 0.06 eV per atom and volumes by 1.6% on average. Its competing phases and elements may have used any of our builds. Put on one zero, their energies agreed within 0.13 meV per atom in nine of ten, but about one magnetic run in fifty ended in another state."}, "notes": ["A learned potential took the relaxation's first steps, and DFT finished it. No distortion of lower symmetry was looked for, except any that an order of spins or orbitals brings, so the crystal may be unstable against one.", "The values with spin–orbit coupling rest on a further run, with no atom moved. All the others leave it out.", "The hull is built from a list of measured and predicted phases of these elements, in the same method. Most of those were relaxed by a learned potential and then loosely by DFT, which in a few left the potential's cell as it was.", "In our tests the cohesive energies of 22 transition metals missed by 0.4 eV per atom on average, and a compound carries its elements' errors in proportion.", "The states at the Fermi level are averaged over about 0.1 eV.", "A label such as Ni1 counts that element's sites, in the structure's order.", "Our list of phases has no other structure of this formula, so none was compared."], "values": {"formation_energy_eV_per_atom": -0.545, "energy_above_hull_meV_per_atom": 56, "cohesive_energy_eV_per_atom": 3.6, "band_gap_eV": 0.0, "states_at_fermi_level_per_eV_per_atom": 0.45, "unenhanced_sommerfeld_coefficient_mJ_per_K2_per_mol_of_atoms": 1.05, "density_g_per_cm3": 7.2, "volume_Å3_per_atom": 21.82, "magnetic_order": "none", "formation_energy_with_spin_orbit_eV_per_atom": -0.543, "band_gap_with_spin_orbit_eV": 0.0, "states_at_fermi_level_with_spin_orbit_per_eV_per_atom": 0.45, "dimensions_of_bonding": 3, "is_polar": false, "nearest_neighbours_Å": {"Ni–Sb": 2.54, "Ag–Sb": 2.73, "Sr–Sb": 3.41}, "neighbours": {"Sr": "8 Sb (4 at 3.41 and 4 at 3.48 Å), 6 Ni (2 at 3.46 and 4 at 3.53 Å) and 2 Ag at 3.46 Å [1 more Sb at 4.09 Å]", "Ni1": "4 Sb at 2.73 Å, 4 Ag at 3.23 Å and 4 Sr at 3.46 Å", "Ni2": "5 Sb (1 at 2.54 and 4 at 2.58 Å) and 4 Sr at 3.53 Å", "Ag": "4 Sb at 2.73 Å, 4 Ni at 3.23 Å and 4 Sr at 3.46 Å", "Sb1 and Sb2": "4 Ni at 2.58 Å, 4 Sb at 3.23 Å and 4 Sr at 3.48 Å", "Sb3": "3 Ni (1 at 2.54 and 2 at 2.73 Å), 2 Ag at 2.73 Å and 4 Sr at 3.41 Å [1 more Sr at 4.09 Å]"}, "lowest_mixture_of_other_formulas": [{"formula": "NiSb", "space_group": "P6_3/mmc", "share_of_atoms": 0.44, "formation_energy_eV_per_atom": -0.255, "structure_is_from": "the Materials Project"}, {"formula": "SrAgSb", "space_group": "P6_3/mmc", "share_of_atoms": 0.3, "formation_energy_eV_per_atom": -0.879, "structure_is_by_analogy": true}, {"formula": "Sr5Sb4", "space_group": "Cmce", "share_of_atoms": 0.18, "formation_energy_eV_per_atom": -1.251, "structure_is_by_analogy": true}, {"formula": "Ni", "share_of_atoms": 0.08}], "energy_above_that_mixture_meV_per_atom": 56}, "structure": {"cell": {"a": 4.565, "c": 10.47}, "sites": [["Sr", "2g", 0, 0.5, 0.2486], ["Ni", "1a", 0, 0, 0], ["Ni", "2g", 0, 0.5, 0.6149], ["Ag", "1b", 0.5, 0.5, 0], ["Sb", "1c", 0.5, 0.5, 0.5], ["Sb", "1d", 0, 0, 0.5], ["Sb", "2g", 0, 0.5, 0.8578]], "relaxed_in": "r²SCAN", "before_relaxation": {"source": "a calculated one from the Alexandria database", "space_group": "P-4m2", "cell": {"a": 4.607, "c": 10.515}, "sites": [["Sr", "2g", 0, 0.5, 0.2479], ["Ni", "1a", 0, 0, 0], ["Ni", "2g", 0, 0.5, 0.6158], ["Ag", "1b", 0.5, 0.5, 0], ["Sb", "1c", 0.5, 0.5, 0.5], ["Sb", "1d", 0, 0, 0.5], ["Sb", "2g", 0, 0.5, 0.858]]}}, "notes_on_the_results": {"notes": ["The formation energy is relative to fcc Sr (ferromagnetic in r²SCAN, unlike the real metal; the moments lower that metal by about 8 meV per Sr atom), ferromagnetic fcc Ni, fcc Ag and rhombohedral Sb.", "No lower state came from starting with parallel or opposed spins."]}, "run_times": {"relaxation_and_ground_state": ["The learned potential PET-OMat, first guess at the structure, which DFT may not use (10 atoms): 11 s on 4 vCPUs (AMD EPYC).", "r²SCAN single point, 8 runs: from 11 s (10 atoms, 144 k-points, light settings) to 62 s (20 atoms, 72 k-points, spin-polarised, light settings) on 4 vCPUs (AMD EPYC), summing to 4.3 min.", "r²SCAN single point (20 atoms, 72 k-points, spin-polarised, light settings): 29 s on 16 vCPUs (AMD EPYC).", "r²SCAN relaxation (10 atoms, 192 k-points, 5 steps): 16 s on 16 vCPUs (AMD EPYC).", "r²SCAN single point with band energies (10 atoms, 196 k-points, bands at 121 k-points): 18 s on 16 vCPUs (AMD EPYC).", "r²SCAN single point with density of states (10 atoms, 147 k-points, 1,176-point k-mesh for the density of states): 17 s on 16 vCPUs (AMD EPYC).", "r²SCAN+SOC single point with density of states (10 atoms, 147 k-points, 1,176-point k-mesh for the density of states): 49 s on 16 vCPUs (AMD EPYC).", "Together these used 53 vCPU-minutes."]}}